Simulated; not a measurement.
{"formula": "VPd3Pt", "space_group": "Cmcm", "property": "magnetic ground state among collinear orders", "method": {"name": "r²SCAN", "program": "dft", "known_error": "On metals of V to Ni other than oxides and halides in our tests, it told rightly whether a magnet has a net moment or is an antiferromagnet in 82 of 96, made strong magnets' net moments 14% too large on average, and gave moments to 13 of 22 that have no magnetic order. Its competing phases and elements may have used any of our builds. Put on one zero, their energies agreed within 0.13 meV per atom in nine of ten, but about one magnetic run in fifty ended in another state."}, "notes": ["The moments are spins alone, and a site's is that within a sphere whose radius is about 0.4 of its atom's shortest bond.", "The values with spin–orbit coupling rest on a further run, with no atom moved and the spins started along c. All the others leave it out.", "Plain r²SCAN's moments in the antiferromagnetic metals that we tested were about right where the measured ones are large, but 1 to 2 μB too high where those are about 2 μB or less. Plain r²SCAN also gives moments, small or large, to many metals that have no magnetic order."], "caution": "Some of these results are doubtful; see the notes after them.", "values": {"magnetic_order": "antiferromagnetic", "kind_of_order_is_decided_in_this_method": true, "net_moment_μB_per_formula_unit": 0.0, "site_moments_μB": {"V": [1.54, -1.54], "Pt": [0.03, -0.03]}, "with_spin_orbit": {"sizes_of_spin_moments_μB": {"V": 1.53}}, "without_it_on_the_same_k_points": {"sizes_of_spin_moments_μB": {"V": 1.53}}, "list_of_orders": [{"order": "the ground state's order (spins opposed in all of the V–V pairs at 3.85 Å, all at 3.88 Å, half at 4.75 Å and half at 6.23 Å)", "energy_meV_per_magnetic_atom": -38}, {"order": "spins opposed in none of the V–V pairs at 3.85 Å, none at 3.88 Å, all at 4.75 Å and none at 6.23 Å", "energy_meV_per_magnetic_atom": -12.7}, {"order": "spins opposed in none of the V–V pairs at 3.85 Å, none at 3.88 Å, all at 4.75 Å and all at 6.23 Å", "energy_meV_per_magnetic_atom": -8.1}, {"order": "parallel spins", "energy_meV_per_magnetic_atom": 0}]}, "structure": {"cell": {"a": 3.877, "b": 19.63, "c": 3.852}, "sites": [["V", "4c", 0, 0.1509, 0.25], ["Pd", "4c", 0, 0.551, 0.25], ["Pd", "4c", 0, 0.7505, 0.25], ["Pd", "4c", 0, 0.9466, 0.25], ["Pt", "4c", 0, 0.3507, 0.25]], "relaxed_in": "r²SCAN", "starting_structure": "a calculated one from the Alexandria database"}, "ground_state": {"method": "r²SCAN", "program": "dft", "energy_above_hull_meV_per_atom": 15}, "notes_on_the_results": {"notes": ["By their coarse meshes of k-points, the list's energies can be several meV off.", "Spins are opposed in all of the V–V pairs at 3.85 Å and in all at 3.88 Å. The spins form alternating (111) layers, 2.7 Å apart.", "This is the lowest state found from nine collinear starts. The list's distances and energies, per V, are from rougher runs with fewer k-points, on the structure relaxed from parallel spins. With the two compared states relaxed and with the full k-points, this state lies 39 meV per V below parallel spins. The list leaves out further states, from +10.2 up."]}}